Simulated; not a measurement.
{"formula": "Ti3WIr2", "space_group": "Cmmm", "property": "relaxed structure and formation energy", "method": {"name": "r²SCAN", "program": "dft", "known_error": "On alloys and other crystals with few anions or none in our tests, it missed measured formation enthalpies by 0.05 eV per atom and volumes by 1.5% on average. Its competing phases and elements may have used any of our builds. Put on one zero, their energies agreed within 0.13 meV per atom in nine of ten, but about one magnetic run in fifty ended in another state."}, "notes": ["A learned potential took the relaxation's first steps, and DFT finished it. No distortion of lower symmetry was looked for, except any that an order of spins or orbitals brings, so the crystal may be unstable against one.", "The values with spin–orbit coupling rest on a further run, with no atom moved. All the others leave it out.", "The hull is built from a list of measured and predicted phases of these elements, in the same method. Most of those were relaxed by a learned potential and then loosely by DFT, which in a few left the potential's cell as it was.", "In our tests the cohesive energies of 22 transition metals missed by 0.4 eV per atom on average, and a compound carries its elements' errors in proportion.", "The states at the Fermi level are averaged over about 0.1 eV.", "A label such as Ti1 counts that element's sites, in the structure's order.", "The formation energy is relative to ω-Ti (lower in r²SCAN than its usual form), bcc W and fcc Ir.", "Our list of phases has no other structure of this formula, so none was compared."], "structure": {"cell": {"a": 4.403, "b": 13.183, "c": 3.109}, "sites": [["Ti", "2a", 0, 0, 0], ["Ti", "4i", 0, 0.3357, 0], ["W", "2c", 0.5, 0, 0.5], ["Ir", "4j", 0, 0.1683, 0.5]], "relaxed_in": "r²SCAN", "before_relaxation": {"source": "a guess, made by putting other elements into another crystal's structure, and relaxing or resizing it with learned potentials", "space_group": "Cmmm", "cell": {"a": 4.422, "b": 13.218, "c": 3.116}, "sites": [["Ti", "2a", 0, 0, 0], ["Ti", "4i", 0, 0.3351, 0], ["W", "2c", 0.5, 0, 0.5], ["Ir", "4j", 0, 0.1681, 0.5]]}}, "values": {"formation_energy_eV_per_atom": -0.736, "energy_above_hull_meV_per_atom": 0, "cohesive_energy_eV_per_atom": 6.78, "band_gap_eV": 0.0, "states_at_fermi_level_per_eV_per_atom": 0.34, "unenhanced_sommerfeld_coefficient_mJ_per_K2_per_mol_of_atoms": 0.81, "density_g_per_cm3": 13.1, "volume_Å3_per_atom": 15.04, "magnetic_order": "none", "formation_energy_with_spin_orbit_eV_per_atom": -0.728, "band_gap_with_spin_orbit_eV": 0.0, "states_at_fermi_level_with_spin_orbit_per_eV_per_atom": 0.36, "dimensions_of_bonding": 3, "is_polar": false, "nearest_neighbours_Å": {"Ti–W": 2.67, "Ti–Ir": 2.7}, "neighbours": {"Ti1": "4 W at 2.69 Å, 4 Ir at 2.71 Å and 6 Ti (4 at 3.09 and 2 at 3.11 Å)", "Ti2": "2 W at 2.67 Å, 6 Ir at 2.70 Å and 6 Ti (2 at 3.09, 2 at 3.11 and 2 at 3.15 Å)", "W": "8 Ti (4 at 2.67 and 4 at 2.69 Å), 2 W at 3.11 Å and 4 Ir at 3.13 Å", "Ir": "8 Ti (6 at 2.70 and 2 at 2.71 Å), 4 Ir (2 at 3.08 and 2 at 3.11 Å) and 2 W at 3.13 Å"}, "lowest_mixture_of_other_formulas": [{"formula": "Ti4WIr3", "space_group": "I4/mmm", "share_of_atoms": 0.727, "formation_energy_eV_per_atom": -0.798, "structure_is_from": "Alexandria"}, {"formula": "Ti2Ir", "space_group": "I4/mmm", "share_of_atoms": 0.182, "formation_energy_eV_per_atom": -0.781, "structure_is_by_analogy": true}, {"formula": "TiW5", "space_group": "Cmmm", "share_of_atoms": 0.091, "formation_energy_eV_per_atom": -0.078, "structure_is_by_analogy": true}], "energy_above_that_mixture_meV_per_atom": -6}, "notes_on_the_results": {"notes": ["The relaxed crystal is itself among the listed phases, one built by analogy with a form of Ti₃MoIr₂.", "No lower state came from starting with parallel spins."]}, "run_times": {"relaxation_and_ground_state": ["The learned potential PET-MAD, first guess at the structure, which DFT may not use (6 atoms): 11 s on 4 vCPUs (AMD EPYC).", "r²SCAN single point, 5 runs (6 atoms): from 7 s (336 k-points, light settings) to 14 s (972 k-points) on 4 vCPUs (AMD EPYC), summing to 57 s.", "r²SCAN relaxation (6 atoms, 384 k-points, 5 steps): 15 s on 4 vCPUs (AMD EPYC).", "r²SCAN relaxation (6 atoms, 972 k-points, 5 steps): 12 s on 16 vCPUs (AMD EPYC).", "r²SCAN single point with band energies (6 atoms, 486 k-points, bands at 375 k-points): 9 s on 16 vCPUs (AMD EPYC).", "r²SCAN single point with density of states (6 atoms, 256 k-points, 2,048-point k-mesh for the density of states): 15 s on 4 vCPUs (AMD EPYC).", "r²SCAN+SOC single point with density of states (6 atoms, 256 k-points, 2,048-point k-mesh for the density of states): 20 s on 16 vCPUs (AMD EPYC).", "Together these used 17 vCPU-minutes."]}}